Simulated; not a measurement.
{"fragment": "cyclo[CH2CH2CH2CHCH]", "formula": "C5H8", "face": "η₂-CuAl(001)", "about": "Part of a network of reactions for the thermal atomic layer deposition of CuAl on itself. The slab was cut from the crystal at rev-vdW-DF2's lattice (a = 12.064, b = 4.085, c = 6.914 Å), and is 11.3 Å thick, with its lowest 70% of atoms held and Al and Cu outermost. That cell is monoclinic, with β = 124.9°. In rev-vdW-DF2 it had the lowest surface energy of 43 endings of 6 low-index faces that aren't polar, each in its smallest cell, at chemical potentials midway between those of the film's equilibria with its two neighbouring solids. In rev-vdW-DF2's tests of this slab with Cl, CO and an adatom, a finer k-mesh than the energies' moved an energy of adsorption by up to 0.02 eV (1.6%), a wider cell (where the site was the same) by 0.01 eV (1.1%), and more held layers by 0.05 eV (3.6%), where the percentages are of those energies' mean size. The film is taken to be this form of the crystal, though it may grow in another, or be amorphous.", "method": "Plane-wave PAW DFT. rev-vdW-DF2 made the structures and vibrations, from starts that learned potentials proposed, and r²SCAN+rVV10, optB88-vdW and RPBE are single points on those structures. optB88-vdW is close kin to rev-vdW-DF2, so their agreement shows little, and RPBE has no dispersion, so it binds large fragments too weakly. A star marks what is adsorbed. Each fragment is alone in its cell on a clean face, where a film that grows is crowded and rough. Energies are electronic, with no zero-point energy unless they say so. The slab is Al60Cu55, with its lowest 80 atoms held, in a cell of 1.23 nm² by 30 Å, with a dipole correction. Its k-mesh is 2×2 shifted for structures and 3×3 shifted for energies, which are extrapolated from a Gaussian smearing of 0.2 eV. Each energy had a search for lower electronic states. rev-vdW-DF2's also tested for a magnet, and the other methods have spin only where it found one. Free molecules and solids were relaxed in rev-vdW-DF2 too, in cells and meshes of their own, and each method has one cutoff for them and the slab. Atoms count as bonded within 1.22 times the sum of their covalent radii plus 0.1 Å, and hollows of different stacking aren't told apart. Wavenumbers are with the slab held still, so by the reduced mass the stretch of a bond to one of its atoms is too low, by up to about half where that atom is much the lighter.", "search": "The learned potential PET-MAD relaxed 112 starts, which were made by docking it at random sites. It then tried 96 changes to the lowest. Another learned potential relaxed 144 more starts. DFT relaxed 4 of the proposed structures.", "known_errors": ["Against 9 binding energies of H, O and small molecules on Ru, Rh and Ir, derived from measurements, the mean absolute error was 0.33 eV (29% of the mean size) in rev-vdW-DF2, 0.49 (43%) in r²SCAN+rVV10, 0.33 (29%) in optB88-vdW and 0.29 (25%) in RPBE. In rev-vdW-DF2, all of them were too strong. RPBE's error is mostly that of NH₃ and two alkanes, which it binds too weakly or not at all. In rev-vdW-DF2, 7 differences between them of over 0.2 eV (0.61 on average) were 25% off, and 100% had the right sign. So rev-vdW-DF2 missed our pass mark (0.2 eV and 25%, with differences under 50% off and 85% right in sign). Trends between faces are barely tested. No measured case had a halogen, a precursor or a large ligand, or was on Mo or a compound.", "A random 75 early fragments were searched again, about three times as hard and from another seed. In rev-vdW-DF2 that found a state over 0.1 eV lower (3% of a mean formation energy) in 6 of them, by at most 0.8 eV. The larger ones among them had had about 50 to 65 starts on PET-MAD, where later ones have 112."], "adsorption_energy_eV": {"reaction": "cyclo[CH2CH2CH2CHCH](g) → cyclo[CH2CH2CH2CHCH]*", "rev-vdW-DF2": -1.3, "r²SCAN+rVV10": -1.28, "optB88-vdW": -1.43, "RPBE": -0.38, "range": "1.05 eV, 96% of their mean size (0.15 eV without RPBE)", "signs": "agree"}, "formation_energy_eV": {"reaction": "5 CH4(g) → cyclo[CH2CH2CH2CHCH]* + 6 H2(g)", "rev-vdW-DF2": 3.51, "r²SCAN+rVV10": 4.15, "optB88-vdW": 3.37, "RPBE": 4.99, "range": "1.62 eV, 40% of their mean size (0.78 eV without RPBE)", "signs": "agree"}, "desorption": {"about": "Whole, by detailed balance with an ideal gas, assuming that every collision sticks with no barrier, on 15 sites a nm². It may react sooner. The adsorbate's atoms vibrate harmonically on a rigid slab, with imaginary modes and those under 50 cm⁻¹ raised to that, which understates the entropy of what is loosely bound.", "°C": [200, 300, 400], "rev-vdW-DF2_zero_point_change_on_adsorbing_eV": -0.01, "free_energy_of_adsorption_at_10_Pa_eV": {"rev-vdW-DF2": [0.03, 0.3, 0.57], "r²SCAN+rVV10": [0.05, 0.32, 0.59], "optB88-vdW": [-0.1, 0.17, 0.44]}, "log10_rate_constant_per_s": {"rev-vdW-DF2": [4.3, 6.6, 8.2], "r²SCAN+rVV10": [4.5, 6.8, 8.4], "optB88-vdW": [2.9, 5.4, 7.2], "range": [1.6, 1.4, 1.2]}, "unbound_at_this_structure_or_too_weakly_bound_for_a_rate_in": ["RPBE"]}, "in_rev-vdW-DF2": {"bonded": "C to 1 Al (×2)", "bonds_to_the_slab_Å": {"C1–Al(s)": [2.03], "C3–Al(s)": [2.02]}, "own_bonds_Å": {"C1–C3": 1.57, "C3–C5": 1.53, "C5–C8": 1.53, "C1–C11": 1.56, "C8–C11": 1.53}, "bader_charge_e": -1.33, "bader_charges_e": {"C1": -0.6, "C3": -0.6, "C5": 0.04, "C8": 0.04, "C11": 0.03}, "work_function_eV": {"clean": 4.09, "with_it": 4.13}, "largest_move_of_a_slab_atom_Å": 0.56, "wavenumbers_cm-1": "49 70 137 178 214 251 373 474 567 664 817 827 859 889 904 929 984 1002 1010 1027 1137 1149 1181 1227 1237 1253 1273 1281 1390 1422 1437 2726 2817 2870 2913 2931 2969 2972 2976", "poses_and_their_eV_above_it_on_the_structures_mesh": [["C to 1 Al (×2)", 0.0], ["C to 1 Al (×2)", 0.02], ["C to 1 Al (×2)", 0.14]], "structure_Å": "C1 0.00 0.00 2.10; H2 0.59 -0.83 2.53; C3 -1.52 -0.40 2.08; H4 -1.65 -1.31 2.69; C5 -2.25 0.75 2.78; H6 -2.46 1.58 2.06; H7 -3.22 0.46 3.20; C8 -1.24 1.28 3.81; H9 -1.49 2.28 4.20; H10 -1.20 0.58 4.66; C11 0.08 1.25 3.03; H12 0.16 2.18 2.44; H13 0.97 1.22 3.68; Al(s) 0.80 0.40 0.28; Al(s) -2.28 -0.97 0.30"}, "run_times": ["a search for a fragment's poses with the learned potential PET-MAD (128 atoms): 1,114 s on 16 vCPUs (Intel Xeon).", "relaxations with a learned potential, and not DFT (128 atoms): 28 s on one shared H100.", "rev-vdW-DF2 relaxation of a slab, 5 runs (115 to 128 atoms): 109 to 291 s each on 16 vCPUs (AMD EPYC, Intel Xeon).", "rev-vdW-DF2 single point on a slab, with a search for lower electronic states, 3 runs (115 to 128 atoms): 36 to 528 s each on 16 vCPUs (AMD EPYC).", "r²SCAN+rVV10 single point on a slab, with a search for lower electronic states, 2 runs (115 to 128 atoms): 228 to 361 s each on 16 vCPUs (AMD EPYC, Intel Xeon).", "optB88-vdW single point on a slab, with a search for lower electronic states, 2 runs (115 to 128 atoms): 77 to 135 s each on 16 vCPUs (AMD EPYC, Intel Xeon).", "RPBE single point on a slab, with a search for lower electronic states, 2 runs (115 to 128 atoms): 85 to 212 s each on 16 vCPUs (AMD EPYC, Intel Xeon).", "rev-vdW-DF2 force constants of an adsorbate by finite differences in the DFT code, 3 runs (128 atoms): 771 to 1,853 s each on 16 vCPUs (AMD EPYC, Intel Xeon)."]}